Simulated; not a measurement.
{"formula": "SrSe2F10", "space_group": "C2/c", "property": "surface energy and band edges", "of": {"face": "(1 0 0)", "termination": "F, with F at 0.52 Å and Se at 0.71 Å beneath it as cut"}, "method": {"name": "r²SCAN+rVV10 on a slab, with HSE06 for the band edges that are marked so", "program": "dft", "known_error": "In our tests on ten faces, ionisation energies were on average 0.4 eV off in HSE06 and 0.8 in r²SCAN, and up to 1.1 and 1.7 too low (MgO), and seven faces' affinities 0.3 and 0.4 eV off on average, and up to 0.9 and 1.2; the surface energy is untested."}, "notes": ["Layers, chains or molecules can stay where the learned potential left them, with forces under the limit, so the outer atoms' moves are unsure.", "The cut breaks no bond between nearest neighbours.", "The slab is bare and stoichiometric. A learned potential (PET-OMat) chose its cut and starting positions, from which r²SCAN+rVV10 relaxed it, with its middle held. A reconstruction may have been missed.", "The remaining notes are on the crystal's structure and ground state.", "The gap of a halide in r²SCAN+rVV10 is typically 25 to 35% too narrow, by our tests."], "structure": {"cell": {"a": 16.661, "b": 4.523, "c": 9.712, "beta": 112.51}, "sites": [["Sr", "4e", 0, 0.0637, 0.25], ["Se", "8f", 0.1533, 0.4407, 0.5654], ["F", "8f", 0.0574, 0.2486, 0.5477], ["F", "8f", 0.0719, 0.4187, 0.8693], ["F", "8f", 0.1092, 0.2809, 0.1559], ["F", "8f", 0.1661, 0.108, 0.462], ["F", "8f", 0.1996, 0.2537, 0.7385]], "relaxed_in": "r²SCAN+rVV10", "starting_structure": "a guess, made by putting other elements into a known structure and scaling its cell", "slab": {"atoms": 78, "thickness_A": 23.1, "surface_cell": {"a": 4.52, "b": 9.71, "gamma": 90.0}}}, "values": {"surface_energy_J_per_m2": 0.18, "cleavage_energy_meV_per_A2": 22.8, "ionisation_energy_eV": 8.38, "electron_affinity_eV": 3.13, "ionisation_energy_hse06_eV": 9.07, "electron_affinity_hse06_eV": 2.66, "gap_at_face_eV": 5.24, "tensile_surface_stress_averaged_over_directions_N_per_m": 0.0, "outer_atoms_move_out_from_slab_middle_A": {"F": 0.12}}, "ground_state": {"method": "r²SCAN+rVV10", "program": "dft", "energy_above_hull_meV_per_atom": 0, "magnetic_order": "none"}, "run_times": {"this_property": ["The learned potential PET-OMat, first guess at the structure, which DFT may not use (26 atoms): 15 s on 4 vCPUs (Intel Xeon).", "The learned potential PET-OMat, screening and relaxations of candidate slabs, 3 runs (at most 128 atoms): from 3.2 min (1 face) to 12 min (12 faces) on 16 vCPUs (AMD EPYC), summing to 20 min.", "r²SCAN+rVV10 relaxation in a fixed cell, 8 runs (cell with vacuum): from 34 s (78 atoms, 8 k-points, 6 steps) to 1.9 min (78 atoms, 4 k-points, 19 steps) on 16 vCPUs (AMD EPYC), summing to 8.2 min.", "r²SCAN+rVV10 single point, 14 runs: from 6 s (26 atoms, 42 k-points) to 57 s (130 atoms, 10 k-points, cell with vacuum) on 16 vCPUs, summing to 5.6 min.", "r²SCAN+rVV10 single point with band energies, 4 runs (cell with vacuum): from 55 s (78 atoms, 15 k-points, bands at 18 k-points) to 2.7 min (130 atoms, 10 k-points, bands at 14 k-points) on 16 vCPUs (AMD EPYC), summing to 8.0 min.", "r²SCAN+rVV10 single point with band energies, 2 runs (26 atoms, bands at 1 k-point): 19 s (16 k-points) and 27 s (30 k-points) on 4 vCPUs (Intel Xeon).", "HSE06 single point with band energies (26 atoms, 16 k-points, bands at 2 k-points): 13 s on 16 vCPUs (AMD EPYC).", "HSE06 single point, 3 runs (cell with vacuum): from 48 s (52 atoms, 6 k-points) to 3.0 min (78 atoms, 4 k-points) on 16 vCPUs (AMD EPYC), summing to 5.9 min.", "Together these used 13 vCPU-hours.", "These runs were for 4 cuts of its faces together."]}}